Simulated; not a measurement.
{"reaction": "ReI(CO)5 → Re(CO)5 + I", "what": "Loss of I from pentacarbonyliodorhenium as a radical, in the gas", "ligands": {"CO": "carbonyl"}, "about": "Each species is calculated as one uncharged molecule in vacuum, in its lowest form found, whatever its form in a real solid, liquid or vapour. Molecules are chosen to fill series, and some have never been made.", "series": ["Loss of X from Re(CO)5X as a radical, in the gas"], "method": {"program": "The DFT code, in Gaussian basis sets, with all electrons and scalar relativity (X2C).", "structures": "Shapes, conformers and spins were searched with the learned potential OrbMol-v2. The lowest few of each spin were then relaxed in PBE0-D3(BJ), which also gave the harmonic vibrations. That used x2c-TZVPPall on C and H, and the energies' basis on other atoms.", "energies": "Single points on those structures, each with a search for lower electronic states, in x2c-TZVPPall (quadruple zeta from K on) with added diffuse functions, and with no counterpoise correction. Open shells are unrestricted, and so is a singlet where that lowers it. Each species has the spin that is lowest in ωB97M-V, which is the main method. ωB97M(2) is a double hybrid. Its second-order term can fail badly for a partly filled d shell, above all in the first row.", "CCSD(T)": "On restricted Hartree–Fock orbitals, in x2c-TZVPPall, plus MP2's change on going to x2c-QZVPPall with added diffuse functions. Hf to Hg instead have cc-pwCVTZ-PP and cc-pwCVQZ-PP, with core potentials. The valence is correlated, with any shells just under it, and the rest is frozen. It isn't extrapolated to a complete basis.", "thermal_terms": "An ideal gas at 1 bar, of rigid rotors with PBE0-D3(BJ)'s unscaled harmonic vibrations. The entropy of modes under about 100 cm⁻¹ is damped by Grimme's formula. Only one conformer counts, so entropies and free energies of floppy molecules are rough. All the methods share these terms, and the spin–orbit shift.", "charges_and_bond_orders": "Intrinsic charges and spin populations come from the DFT code's own form of intrinsic atomic orbitals, and bond orders are Wiberg–Mayer indices in similar orbitals.", "spin_orbit_coupling": "Its shift is that of self-consistent two-component PBE0, in a triple-zeta basis with spin–orbit core potentials on heavy atoms. A light degenerate radical has its first-order lowering instead, and a free F, Cl or Br atom has its hydride's shift plus that lowering (an atom's from the DFT code's built-in PBE atom)."}, "check_against_measurements": "On 30 measured transition metals' bond enthalpies (nearly all to F, Cl or methyl, and none of them to Zr or Hf), ωB97M-V is off by a mean of 18 kJ/mol (4.8%), and passes the marks that were set beforehand. Its changes between like molecules are 23% off, and 47 of the 49 clear ones have the right sign. The other methods' mean errors are PBE0-D3(BJ) 3.7%, r²SCAN-D4 6.2%, ωB97M(2) 5.3%, CCSD(T) 3.8% on 25. CCSD(T)'s leaves out 1 case with a free Cu atom or opposed spins, withheld by a rule made after this check showed that such values can be far off.", "check_of_the_search": "Of 139 random reactions that were searched again, with 2.5 times the effort and other random starts, 0 of 263 species and 2 of 32 saddles came out over 4 kJ/mol lower. The largest fall in a barrier was 41 kJ/mol (13%). The reaction enthalpies moved by a mean of 0.1 kJ/mol (0.04%). That leaves out 1 whose repeat hadn't ended.", "products_less_reactants": {"enthalpy_at_298_K_kJ_per_mol": {"ωB97M-V": 256.4, "PBE0-D3(BJ)": 249.6, "r²SCAN-D4": 241.0, "ωB97M(2)": 278.5, "CCSD(T)": 271.0}, "agreement": "The 5 values agree on its sign. They span 38 kJ/mol, or 15% of ωB97M-V's.", "its_parts_kJ_per_mol": {"ωB97M-V electronic energy": 291.6, "spin–orbit shift": -31.9, "PBE0-D3(BJ) zero-point energy": -3.9, "heating to 298 K": 0.6}, "PBE0-D3(BJ)_entropy_at_298_K_J_per_mol_K": 138, "ωB97M-V_Gibbs_energy_at_1_bar_kJ_per_mol": {"298 K": 215, "500 K": 186, "700 K": 156}, "D3(BJ)_dispersion's_part_of_PBE0's_value_kJ_per_mol": 11.7}, "the_broken_bond_in_PBE0-D3(BJ)": {"ligand": "I", "distances_Å": {"Re–I": 2.801}, "bond_order": 0.42, "relaxed_force_constant_N_per_m": 137, "ligand's_intrinsic_charge_e": -0.41, "ligand's_Bader_charge_e": -0.44, "electronic_energy_to_part_the_unrelaxed_fragments_kJ_per_mol": 289, "their_relaxation_afterwards_kJ_per_mol": {"the rest": -5, "the ligand": 0}}, "ceilings_on_the_rate": {"method": "A rough ceiling, as no path was searched: the equilibrium constant, times the rate at which the two products would rejoin if every collision of hard spheres 5 Å across did so, and at most kT/h. A barrier to rejoining, a change of spin or the need to line up makes the real rate lower, perhaps by powers of ten. It's the forward rate alone, in the high-pressure limit, so a small molecule at a reactor's pressure can be far slower, and a surface far faster. The rates aren't checked against measurements, and an error of 10 kJ/mol changes one 8-fold at 300 °C. The methods share their entropies, whose error can be tenfold too, and isn't in the spread.", "200 °C": {"log10_of_the_rate_per_s": {"ωB97M-V": -11.4, "PBE0-D3(BJ)": -10.6, "r²SCAN-D4": -9.7, "ωB97M(2)": -13.8, "CCSD(T)": -13.0}, "spread_across_methods_in_powers_of_ten": 4.1, "in_ωB97M-V": {"set_by": "the products' parting", "ΔH_kJ_per_mol": 256, "log10_of_the_prefactor_of_exp(−ΔH/RT)_per_s": 16.9}}, "300 °C": {"log10_of_the_rate_per_s": {"ωB97M-V": -6.4, "PBE0-D3(BJ)": -5.8, "r²SCAN-D4": -5.0, "ωB97M(2)": -8.4, "CCSD(T)": -7.7}, "spread_across_methods_in_powers_of_ten": 3.4, "in_ωB97M-V": {"set_by": "the products' parting", "ΔH_kJ_per_mol": 256, "log10_of_the_prefactor_of_exp(−ΔH/RT)_per_s": 16.9}}, "400 °C": {"log10_of_the_rate_per_s": {"ωB97M-V": -2.9, "PBE0-D3(BJ)": -2.4, "r²SCAN-D4": -1.7, "ωB97M(2)": -4.6, "CCSD(T)": -4.1}, "spread_across_methods_in_powers_of_ten": 2.9, "in_ωB97M-V": {"set_by": "the products' parting", "ΔH_kJ_per_mol": 255, "log10_of_the_prefactor_of_exp(−ΔH/RT)_per_s": 16.9}}}, "species": [{"species": "ReI(CO)5", "name": "pentacarbonyliodorhenium", "formula": "C5IO5Re", "spin": "singlet", "spins_tried": ["singlet", "triplet", "quintet"], "starts_relaxed": {"by the learned potential": 30, "by DFT, until clearly higher": 3}, "in_PBE0-D3(BJ)": {"bonds_to_the_centre": [{"ligand": "I", "count": 1, "distances_Å": {"Re–I": 2.801}, "bond_order": 0.42, "relaxed_force_constant_N_per_m": 137, "ligand's_intrinsic_charge_e": -0.41}, {"ligand": "CO", "count": 4, "distances_Å": {"Re–C": 2.001}, "bond_order": 0.79, "relaxed_force_constant_N_per_m": 246, "ligand's_intrinsic_charge_e": 0.02}, {"ligand": "CO", "count": 1, "distances_Å": {"Re–C": 1.927}, "bond_order": 1.03, "relaxed_force_constant_N_per_m": 365, "ligand's_intrinsic_charge_e": -0.07}], "angles_degrees": {"C–Re–C": [90, 93, 174], "C–Re–I": [87, 180]}, "centre's_charge_e": {"intrinsic": 0.41, "Bader": 1.29}, "dipole_moment_D": 2.66, "highest_filled_level_eV": -6.86, "orbital_gap_eV": 4.36, "zero_point_energy_kJ_per_mol": 114.7, "entropy_at_298_K_J_per_mol_K": 490, "strongest_harmonic_infrared_bands_[cm⁻¹,km/mol]": [[391, 120], [620, 253], [2091, 1057], [2139, 3113], [2241, 82]], "atoms_Å": "Re 0.000 0.000 0.000; I -1.933 -1.958 -0.528; C 1.193 -0.995 -1.262; O 1.855 -1.568 -1.979; C 1.329 1.346 0.363; O 2.118 2.145 0.578; C -1.344 0.841 1.221; O -2.115 1.304 1.907; C 0.619 -1.172 1.499; O 0.957 -1.847 2.343; C -0.771 1.019 -1.540; O -1.218 1.582 -2.414"}}, {"species": "Re(CO)5", "name": "pentacarbonylrhenium", "formula": "C5O5Re", "spin": "doublet", "⟨S²⟩_in_ωB97M-V": 0.758, "spins_tried": ["doublet", "quartet"], "starts_relaxed": {"by the learned potential": 22, "by DFT, until clearly higher": 4}, "in_PBE0-D3(BJ)": {"bonds_to_the_centre": [{"ligand": "CO", "count": 4, "distances_Å": {"Re–C": 1.99}, "bond_order": 0.85, "relaxed_force_constant_N_per_m": 274, "ligand's_intrinsic_charge_e": -0.09}, {"ligand": "CO", "count": 1, "distances_Å": {"Re–C": 1.908}, "bond_order": 1.09, "relaxed_force_constant_N_per_m": 376, "ligand's_intrinsic_charge_e": -0.08}], "angles_degrees": {"C–Re–C": [89, 95, 169]}, "centre's_charge_e": {"intrinsic": 0.42, "Bader": 1.19}, "centre's_intrinsic_spin_population": 0.33, "dipole_moment_D": 0.62, "highest_filled_level_eV": -5.99, "orbital_gap_eV": 2.3, "zero_point_energy_kJ_per_mol": 110.8, "entropy_at_298_K_J_per_mol_K": 446, "strongest_harmonic_infrared_bands_[cm⁻¹,km/mol]": [[417, 62], [605, 106], [615, 98], [2086, 1033], [2094, 3884]], "atoms_Å": "Re 0.000 0.000 0.000; C -1.432 -1.241 -0.609; O -2.253 -1.944 -0.964; C 1.252 -0.836 -1.302; O 1.965 -1.307 -2.054; C 1.324 1.452 0.314; O 2.078 2.288 0.485; C -1.360 1.047 1.007; O -2.141 1.651 1.574; C 0.545 -1.066 1.486; O 0.871 -1.705 2.376"}}, {"species": "I", "name": "iodine atom", "formula": "I", "smiles": "[I]", "spin": "doublet", "⟨S²⟩_in_ωB97M-V": 0.753}], "run_times": ["search over shapes, conformers and spins, with the learned potential OrbMol-v2, 2 runs (11 to 12 atoms): 60 to 82 s each on 4 vCPUs (AMD EPYC).", "PBE0-D3(BJ) relaxations and vibrations, in the DFT code, 2 runs (11 to 12 atoms): 1,449 to 4,079 s each on 8 vCPUs (AMD EPYC).", "single points in four functionals, with PBE0's charges and bond orders, in the DFT code, 2 runs (11 to 12 atoms): 106 to 274 s each on 8 vCPUs (AMD EPYC).", "PBE0-D3(BJ) relaxations and vibrations, in the DFT code (1 atoms): 6 s on 4 vCPUs (AMD EPYC).", "single points in four functionals, with PBE0's charges and bond orders, in the DFT code (1 atoms): 7 s on 4 vCPUs (AMD EPYC).", "PBE0 single points without and with spin–orbit coupling, in the DFT code, 2 runs (11 to 12 atoms): 20 to 29 s each on 8 vCPUs (AMD EPYC).", "CCSD(T) in a triple-zeta basis, and MP2 in a quadruple-zeta one, in the DFT code, 2 runs (11 to 12 atoms): 24 to 67 s each on one H200.", "PBE0 single points without and with spin–orbit coupling, in the DFT code (1 atoms): 4 s on 4 vCPUs (AMD EPYC).", "CCSD(T) in a triple-zeta basis, and MP2 in a quadruple-zeta one, in the DFT code (1 atoms): 5 s on 4 vCPUs (AMD EPYC).", "PBE0-D3(BJ) single points of the two unrelaxed fragments, in the DFT code (11 atoms): 24 s on 8 vCPUs (AMD EPYC)."]}